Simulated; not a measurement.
{"formula": "ScNbCoRu", "space_group": "P4mm", "property": "magnetic ground state among collinear orders", "method": {"name": "r²SCAN", "program": "dft", "known_error": "On metals of V to Ni other than oxides and halides in our tests, it told rightly whether a magnet has a net moment or is an antiferromagnet in 82 of 96, made strong magnets' net moments 14% too large on average, and gave moments to 13 of 22 that have no magnetic order. Its competing phases and elements may have used any of our builds. Put on one zero, their energies agreed within 0.13 meV per atom in nine of ten, but about one magnetic run in fifty ended in another state."}, "notes": ["The moments are spins alone, and a site's is that within a sphere whose radius is about 0.4 of its atom's shortest bond.", "The polarisation is averaged over about 0.1 eV.", "Moments that are too large can reverse the polarisation's sign, as they do in iron.", "r²SCAN puts the magnetic metals Cr, Fe and Co too low in energy beside many of their compounds, so one that has been made can seem unstable, most of all where that element is among its competing phases.", "In our tests r²SCAN made most magnetic metals' net moments too large, a few by over half. A weak moment can be several times too large, and even a large one may not be real."], "caution": "Some of these results are doubtful; see the notes after them.", "structure": {"cell": {"a": 3.138, "c": 6.367}, "sites": [["Sc", "1a", 0, 0, 0], ["Nb", "1a", 0, 0, 0.4918], ["Co", "1b", 0.5, 0.5, 0.2608], ["Ru", "1b", 0.5, 0.5, 0.729]], "relaxed_in": "r²SCAN", "starting_structure": "a calculated one from the Alexandria database"}, "values": {"magnetic_order": "ferromagnetic", "kind_of_order_is_decided_in_this_method": true, "net_moment_μB_per_formula_unit": 1.19, "magnetisation_T": 0.22, "site_moments_μB": {"Sc": -0.09, "Nb": -0.03, "Co": 1.51, "Ru": 0.05}, "spin_polarisation_at_fermi_level_percent": 70, "list_of_orders": [{"order": "parallel spins", "energy_meV_per_magnetic_atom": 0}, {"order": "spins opposed in 1/4 of the Co–Co pairs at 3.14 Å, half at 4.44 Å and none at 6.36 Å", "energy_meV_per_magnetic_atom": 10.6}, {"order": "spins opposed in half of the Co–Co pairs at 3.14 Å, half at 4.44 Å and none at 6.36 Å", "energy_meV_per_magnetic_atom": 32}, {"order": "spins opposed in half of the Co–Co pairs at 3.14 Å, all at 4.44 Å and none at 6.36 Å", "energy_meV_per_magnetic_atom": 41}, {"order": "spins opposed in all of the Co–Co pairs at 3.14 Å, none at 4.44 Å and none at 6.36 Å", "energy_meV_per_magnetic_atom": 82}]}, "ground_state": {"method": "r²SCAN", "program": "dft", "energy_above_hull_meV_per_atom": 22}, "notes_on_the_results": {"notes": ["By their coarse meshes of k-points, the list's energies can be several meV off.", "This is the lowest state found from nine collinear starts. The list's distances and energies, per Co, are from rougher runs with fewer k-points, on the structure relaxed from parallel spins. With the two compared states relaxed and with the full k-points, the best other state lies 7.3 meV per Co higher. The best other state turns over less often than the simplest orders do, as with two layers up and two down, or unevenly, as with one spin in four. Against parallel spins, the lowest of the simplest lies at +43 meV per Co with the full k-points. The list leaves out further states, from +46 up."]}}